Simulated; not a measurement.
{"material": "amorphous SiO₂/largely crystalline HfO₂ with an oxide layer of 75% Ge and 25% Th", "family": "dipole layers between amorphous silica and largely crystalline hafnia", "design": {"dopant": "Ge", "codopant": "Th", "share": 25}, "added_cations_1e14_per_cm2": {"Ge": 5.44, "Th": 1.81}, "method": "Learned potentials made this structure. NEP89 quenched the two films, and PET-MAD relaxed them, and then, with every mass set to 25 u, melted the middle of the stack at 5000 K, held it at 3200 K for 4.5 ps, cooled it to 1400 K in 9 ps and then to 100 K, and relaxed it. r²SCAN at 500 eV (PAW, Γ point, dipole correction) then relaxed it for up to 12 steps, towards 0.12 eV/Å. Atoms tagged 0 stayed where the potentials put them, and those tagged 2 moved as one body. The undoped stacks' and crystalline oxides' values were calculated beforehand in the DFT code, with the same PAW files. A threshold shift is the vacuum step of a blank, which is the same stack with a layer of HfO₂, less this stack's.", "check_against_measurements": "This method missed its check: for six elements, differences between mean shifts were 0.32 V off, where 0.25 was allowed and predicting no change gives 0.44. That supports a large change's direction, and not its size. The other quantities are unchecked. No measured shift was compared for Ge. No measured shift was compared for Th.", "limits": "There is no silicon channel, gate metal or fixed charge, and the layer was put at the interface by hand. The potentials have no explicit long-range electrostatics. PET-MAD's energies favour large dipoles more than r²SCAN's do, so it probably exaggerates differences between layers. The slab's free faces can set its gap. The melt's height is fixed by an assumed volume for each oxide, which the added thickness mostly repeats.", "note": "This is one small glass. Its step scatters from glass to glass by 0.6 to 1.2 V, depending on the layer, so only the mean of many is a prediction. A state's shares are as the DFT code divides it among the atoms, and another division would give other shares.", "zero_of_the_shifts": "The blank only adds HfO₂ to HfO₂, which should shift nothing, yet its vacuum step lies 0.26 ± 0.05 V from that of the stack with no layer, for an unknown cause. So the zero of these shifts is unsure by about that much, and those from the blank were mostly more negative than the measured ones. This layer's mean shift is negative from the blank and positive from the stack with no layer, so the calculation doesn't show which way it moves a threshold.", "threshold_shift_of_all_cells_V": {"mean": -0.106, "standard_error": 0.07, "cells": 124, "mean_from_the_stack_with_no_layer": 0.166}, "r2SCAN": {"vacuum_step_hafnia_less_silica_eV": -1.466, "slab_gap_eV": 4.032, "highest_filled_state_shares": {"O": 0.87, "Si": 0.01, "Hf": 0.01, "Ge": 0.01, "Th": 0.1}, "lowest_empty_state_shares": {"O": 0.4, "Si": 0.0, "Hf": 0.6, "Ge": 0.0, "Th": 0.0}, "threshold_shift_V": 0.071, "largest_force_left_eV_per_angstrom": 0.07, "dopants": {"Ge": {"effective_coordination_number": 4.34, "oxygen_bond_angstrom": 1.787, "share_of_its_oxygens_on_Si": 0.13, "share_of_its_oxygens_on_Hf": 0.61}, "Th": {"effective_coordination_number": 4.36, "oxygen_bond_angstrom": 2.246, "share_of_its_oxygens_on_Si": 0.18, "share_of_its_oxygens_on_Hf": 0.45}}, "Si_O_Si_bridges": 44, "oxygens_on_one_Si": 8, "O_O_bonds": 0}, "structure_from_the_learned_potentials": {"cell_angstrom": [10.5, 10.5, 29.0], "elements": "O O Si O Si O O O O O Si Si O O O O O O O Si O O Si O O O O O Si O O O O Si O Si O Si O O Si O O O Si O O O Si O Si Si Si Si Si O O O O O O O O O Si Si Si Si O Si O Si O O O Hf O O O O O O O Hf Hf O O O O O Hf Hf O O O O O O Hf Hf O O Hf O Hf O O Hf Hf O Hf Hf O O Hf O Hf O O Hf O O O O O O Hf O Hf O O Hf O O O Hf O Hf Hf O O Hf Hf O O Ge O O O Ge Ge O O O O Th O Ge O O O O O O O Ge Ge Th", "tags": "111011001000011111000100110010101011101010011011010000000011000001111111212212121112222111212211112111111221122112221222212122221122111211222112111111111111111111111111", "positions_angstrom": [[1.14, 3.773, 11.838], [10.03, 4.638, 9.106], [2.134, 0.483, 9.371], [2.556, 7.418, 8.55], [1.4, 2.222, 11.597], [7.914, 1.075, 12.786], [2.048, 0.667, 7.722], [3.734, 3.728, 5.789], [1.39, 9.582, 9.687], [0.396, 8.59, 7.505], [4.088, 7.032, 8.199], [5.14, 9.681, 6.67], [4.251, 5.845, 7.112], [9.023, 0.616, 18.405], [4.604, 8.353, 12.028], [9.122, 3.132, 13.445], [0.157, 7.271, 9.602], [2.087, 6.234, 12.097], [7.866, 5.01, 7.4], [4.957, 4.532, 6.473], [5.914, 10.472, 7.872], [8.296, 10.475, 9.105], [1.022, 4.642, 8.363], [4.654, 8.32, 7.409], [6.64, 1.211, 10.48], [6.166, 8.833, 9.863], [7.579, 8.41, 7.701], [7.849, 2.363, 8.139], [9.174, 1.999, 12.298], [9.134, 9.117, 5.628], [0.201, 1.408, 12.352], [1.551, 3.405, 7.451], [6.875, 4.409, 9.751], [1.189, 8.236, 8.853], [7.015, 9.388, 12.112], [1.295, 5.234, 11.171], [6.53, 6.712, 11.464], [7.139, 3.821, 8.219], [5.031, 4.001, 15.113], [9.204, 5.132, 5.257], [4.096, 5.292, 15.019], [6.347, 9.361, 5.595], [3.873, 10.435, 5.997], [1.945, 5.006, 9.652], [6.089, 8.278, 11.381], [7.524, 7.031, 5.514], [8.139, 6.563, 9.606], [1.38, 1.769, 10.019], [2.306, 0.413, 6.139], [3.49, 0.305, 10.332], [7.704, 5.474, 5.851], [7.001, 9.549, 8.695], [0.225, 5.644, 5.644], [2.143, 3.384, 5.909], [7.676, 8.526, 6.075], [5.615, 3.677, 7.69], [6.231, 4.824, 5.445], [2.024, 1.841, 5.406], [5.205, 6.493, 9.301], [8.961, 2.228, 10.668], [0.423, 7.21, 5.188], [0.58, 5.734, 7.238], [1.295, 9.807, 5.473], [1.266, 4.502, 5.08], [0.193, 8.676, 5.913], [6.632, 6.011, 9.99], [9.631, 6.051, 9.882], [7.985, 1.506, 9.575], [10.174, 5.688, 11.385], [6.668, 0.477, 11.946], [5.16, 0.7, 12.494], [3.63, 0.598, 11.964], [9.25, 6.907, 22.085], [5.055, 10.285, 17.827], [7.501, 9.66, 23.859], [5.754, 8.371, 23.479], [3.978, 10.312, 20.237], [2.255, 4.387, 21.896], [5.374, 7.632, 19.094], [4.005, 1.977, 23.918], [0.479, 8.246, 20.126], [1.168, 9.937, 15.71], [7.195, 1.821, 15.84], [9.257, 3.128, 23.484], [0.502, 0.543, 22.385], [5.759, 4.379, 21.899], [0.506, 1.977, 23.912], [7.417, 0.329, 20.229], [10.219, 8.789, 17.9], [7.655, 3.0, 20.435], [9.252, 8.372, 23.478], [9.251, 4.367, 19.798], [3.998, 9.661, 23.853], [7.502, 7.22, 23.906], [3.911, 2.903, 19.939], [8.89, 9.702, 15.727], [4.031, 5.48, 20.218], [7.845, 8.113, 20.214], [7.502, 5.788, 22.379], [5.875, 3.215, 16.659], [8.991, 3.007, 18.309], [0.47, 5.526, 20.223], [5.803, 9.577, 19.649], [0.46, 0.324, 20.141], [2.102, 9.604, 19.782], [4.0, 7.222, 23.905], [4.003, 4.417, 23.851], [2.362, 4.112, 19.866], [8.93, 2.924, 15.403], [0.498, 9.662, 23.85], [4.001, 5.79, 22.379], [9.278, 9.434, 19.67], [7.483, 5.484, 20.128], [7.507, 1.975, 23.92], [4.003, 0.543, 22.391], [0.504, 4.418, 23.847], [3.974, 6.373, 18.244], [5.756, 9.63, 21.901], [2.253, 6.91, 22.081], [5.757, 3.125, 23.486], [2.256, 1.657, 22.097], [2.163, 0.517, 18.142], [5.752, 6.904, 22.089], [4.046, 2.398, 17.06], [2.25, 9.633, 21.895], [9.255, 4.382, 21.896], [2.256, 3.129, 23.481], [5.756, 1.654, 22.104], [0.285, 1.599, 18.121], [3.761, 0.099, 15.564], [9.253, 1.658, 22.1], [7.504, 0.54, 22.392], [2.605, 7.963, 18.624], [0.0, 2.133, 16.264], [2.869, 8.024, 14.424], [2.252, 8.374, 23.475], [0.529, 7.057, 16.458], [5.666, 3.821, 19.899], [0.502, 5.792, 22.374], [7.507, 4.416, 23.854], [9.247, 9.633, 21.899], [7.257, 7.018, 18.7], [0.747, 6.958, 18.539], [0.503, 7.222, 23.901], [2.891, 2.021, 12.174], [8.744, 5.707, 16.481], [7.661, 4.296, 16.353], [7.698, 7.076, 16.624], [2.532, 4.977, 14.866], [3.687, 0.739, 17.225], [10.353, 8.73, 15.943], [0.724, 3.038, 19.418], [6.26, 2.236, 18.516], [4.687, 6.078, 13.715], [5.666, 8.634, 14.638], [6.828, 9.84, 16.015], [10.359, 8.061, 14.26], [2.518, 9.763, 14.644], [4.252, 6.29, 16.32], [9.288, 5.842, 18.237], [2.729, 10.152, 12.948], [5.603, 4.868, 18.154], [2.202, 5.373, 18.267], [7.274, 9.123, 18.134], [9.816, 4.91, 15.369], [4.492, 7.779, 13.694], [7.843, 1.796, 19.135], [0.934, 6.228, 14.084]]}, "structure_after_r2SCAN": {"cell_angstrom": [10.5, 10.5, 29.0], "elements": "O O Si O Si O O O O O Si Si O O O O O O O Si O O Si O O O O O Si O O O O Si O Si O Si O O Si O O O Si O O O Si O Si Si Si Si Si O O O O O O O O O Si Si Si Si O Si O Si O O O Hf O O O O O O O Hf Hf O O O O O Hf Hf O O O O O O Hf Hf O O Hf O Hf O O Hf Hf O Hf Hf O O Hf O Hf O O Hf O O O O O O Hf O Hf O O Hf O O O Hf O Hf Hf O O Hf Hf O O Ge O O O Ge Ge O O O O Th O Ge O O O O O O O Ge Ge Th", "tags": "111011001000011111000100110010101011101010011011010000000011000001111111212212121112222111212211112111111221122112221222212122221122111211222112111111111111111111111111", "positions_angstrom": [[1.111, 3.753, 11.812], [10.038, 4.638, 9.116], [2.129, 0.481, 9.367], [2.556, 7.418, 8.55], [1.37, 2.201, 11.591], [7.889, 1.085, 12.763], [2.048, 0.667, 7.722], [3.734, 3.728, 5.789], [1.394, 9.577, 9.69], [0.396, 8.59, 7.505], [4.088, 7.032, 8.199], [5.14, 9.681, 6.67], [4.251, 5.845, 7.112], [9.05, 0.644, 18.361], [4.592, 8.408, 12.012], [9.096, 3.164, 13.37], [0.157, 7.272, 9.593], [2.159, 6.183, 12.068], [7.866, 5.01, 7.4], [4.957, 4.532, 6.473], [5.914, 10.472, 7.872], [8.294, 10.468, 9.11], [1.022, 4.642, 8.363], [4.654, 8.32, 7.409], [6.621, 1.218, 10.457], [6.152, 8.824, 9.842], [7.579, 8.41, 7.701], [7.849, 2.363, 8.139], [9.153, 1.998, 12.272], [9.134, 9.117, 5.628], [0.172, 1.388, 12.349], [1.551, 3.405, 7.451], [6.875, 4.406, 9.75], [1.189, 8.236, 8.853], [7.016, 9.4, 12.067], [1.331, 5.205, 11.154], [6.506, 6.722, 11.463], [7.139, 3.821, 8.219], [5.149, 4.175, 15.117], [9.204, 5.132, 5.257], [4.163, 5.43, 15.044], [6.347, 9.361, 5.595], [3.873, 10.435, 5.997], [1.964, 4.992, 9.635], [6.072, 8.288, 11.364], [7.524, 7.031, 5.514], [8.147, 6.554, 9.639], [1.352, 1.749, 10.015], [2.306, 0.413, 6.139], [3.486, 0.32, 10.321], [7.704, 5.474, 5.851], [7.001, 9.549, 8.695], [0.225, 5.644, 5.644], [2.143, 3.384, 5.909], [7.676, 8.526, 6.075], [5.615, 3.677, 7.69], [6.231, 4.824, 5.445], [2.024, 1.841, 5.406], [5.213, 6.488, 9.291], [8.953, 2.224, 10.645], [0.423, 7.21, 5.188], [0.58, 5.734, 7.238], [1.295, 9.807, 5.473], [1.266, 4.502, 5.08], [0.193, 8.676, 5.913], [6.629, 6.008, 9.998], [9.646, 6.052, 9.898], [7.975, 1.5, 9.564], [10.222, 5.709, 11.389], [6.648, 0.484, 11.923], [5.144, 0.716, 12.473], [3.612, 0.608, 11.952], [9.315, 6.941, 22.06], [5.055, 10.4, 17.788], [7.565, 9.693, 23.834], [5.818, 8.404, 23.454], [4.021, 10.375, 20.218], [2.319, 4.421, 21.87], [5.421, 7.705, 19.119], [4.069, 2.011, 23.892], [0.549, 8.308, 20.11], [1.174, 9.956, 15.771], [7.257, 1.953, 15.804], [9.321, 3.162, 23.458], [0.566, 0.577, 22.359], [5.823, 4.412, 21.873], [0.571, 2.011, 23.887], [7.466, 0.352, 20.2], [10.324, 8.876, 17.872], [7.709, 3.021, 20.444], [9.316, 8.405, 23.452], [9.317, 4.4, 19.79], [4.062, 9.695, 23.828], [7.566, 7.253, 23.88], [3.998, 2.992, 19.892], [8.875, 9.796, 15.677], [4.089, 5.55, 20.195], [8.008, 8.077, 20.088], [7.567, 5.822, 22.354], [6.033, 3.401, 16.637], [9.069, 3.024, 18.338], [0.546, 5.585, 20.221], [5.828, 9.638, 19.585], [0.516, 0.391, 20.114], [2.157, 9.692, 19.73], [4.064, 7.255, 23.88], [4.067, 4.45, 23.826], [2.434, 4.17, 19.837], [9.007, 3.029, 15.346], [0.562, 9.696, 23.824], [4.065, 5.824, 22.354], [9.336, 9.476, 19.639], [7.527, 5.503, 20.117], [7.571, 2.009, 23.895], [4.067, 0.577, 22.366], [0.568, 4.452, 23.821], [4.02, 6.488, 18.259], [5.821, 9.663, 21.875], [2.318, 6.943, 22.056], [5.821, 3.159, 23.46], [2.32, 1.691, 22.072], [2.228, 0.652, 18.122], [5.816, 6.937, 22.064], [4.18, 2.545, 17.001], [2.314, 9.667, 21.87], [9.319, 4.416, 21.87], [2.32, 3.163, 23.456], [5.82, 1.688, 22.078], [0.307, 1.662, 18.09], [3.706, 0.275, 15.519], [9.318, 1.691, 22.074], [7.568, 0.574, 22.367], [2.637, 8.049, 18.568], [0.053, 2.211, 16.241], [2.882, 8.113, 14.461], [2.316, 8.407, 23.449], [0.21, 6.971, 16.479], [5.764, 3.907, 19.871], [0.566, 5.826, 22.348], [7.571, 4.449, 23.828], [9.311, 9.666, 21.873], [7.292, 7.007, 18.606], [0.783, 6.996, 18.573], [0.567, 7.256, 23.876], [2.866, 2.027, 12.164], [9.048, 5.861, 16.447], [7.866, 4.413, 16.391], [7.847, 7.116, 16.616], [2.594, 5.109, 14.934], [3.728, 0.914, 17.182], [10.295, 8.807, 15.93], [0.805, 3.108, 19.373], [6.342, 2.336, 18.476], [4.714, 6.216, 13.726], [5.658, 8.804, 14.622], [6.814, 10.025, 16.018], [10.452, 8.134, 14.269], [2.489, 9.846, 14.657], [4.338, 6.431, 16.343], [9.367, 5.848, 18.281], [2.706, 10.171, 12.941], [5.736, 5.028, 18.149], [2.253, 5.466, 18.255], [7.235, 9.167, 18.066], [9.904, 4.94, 15.201], [4.503, 7.913, 13.707], [7.896, 1.83, 19.125], [1.006, 6.287, 14.025]]}, "run_times": ["melt and quench of 2 cells with the learned potential PET-MAD, 64 runs (168 atoms): 2,076 to 5,942 s each on 4 vCPUs (AMD EPYC, Intel Xeon).", "r²SCAN relaxation, 127 runs (168 atoms): 163 to 1,431 s each on 16 vCPUs (AMD EPYC, Intel Xeon).", "HSE06 single point, 4 runs (168 atoms): 518 to 877 s each on 16 vCPUs (AMD EPYC, Intel Xeon)."]}